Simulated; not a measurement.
{"formula": "Ca4PuTe5", "space_group": "I4/mmm", "property": "Bader charges", "method": {"name": "r²SCAN+rVV10, with Bader's analysis of the density", "program": "our DFT code", "known_error": "In our tests on over 100 crystals, our DFT code's and VASP's mean charges of an element differed by 0.01 e in the median, and by about 0.3 e at most, in perchlorates, where our DFT code's match a calculation with all the electrons."}, "notes": ["Sites are numbered by element in the order of the structure's list, and are given only where an element's atoms differ by 0.05 e or more.", "A Bader charge is not an oxidation state: in a salt it's usually smaller, and in an alloy it also counts how the atoms share the space.", "Our own script averages the atoms' charges, and gives any maximum of the density on a bond between two like atoms of a non-metal or metalloid to those atoms.", "Electrons between the atoms, as in an electride, count as an atom's unless the density has a maximum there.", "The values leave out spin–orbit coupling.", "The remaining notes are on the crystal's structure and ground state.", "A partly filled 5f shell has several states in r²SCAN, and a calculation can end in one that is up to 0.1 eV per atom above the lowest, with another gap and another ranking of the magnetic orders. In our tests, r²SCAN's volumes for metals with moments on plutonium ran from 6% too small to 10% too large.", "The ground state's moments on plutonium are the spins alone, without the orbital moments that spin–orbit coupling brings. The real moments on plutonium, and their order, may be quite different, and in many such metals they vanish.", "DFT can miss strong correlation in the 5f bands of plutonium, so the real states at the Fermi level may be quite different.", "r²SCAN+rVV10 can give a metal moments that are too large, or that the real one lacks, and can choose the wrong order."], "caution": "The crystal's structure or ground state is in some doubt; see the notes after the results.", "values": {"mean_charges_e": {"Ca": 1.47, "Pu": 1.37, "Te": -1.45}, "charges_of_unlike_sites_e": {"Te1": -1.37, "Te2": -1.46, "Te3": -1.48}, "mean_basin_volumes_Å3": {"Ca": 14.7, "Pu": 24.5, "Te": 47.2}}, "structure": {"cell": {"a": 4.48, "c": 31.826}, "sites": [["Ca", "4e", 0, 0, 0.2005], ["Ca", "4e", 0, 0, 0.3997], ["Pu", "2a", 0, 0, 0], ["Te", "2b", 0, 0, 0.5], ["Te", "4e", 0, 0, 0.1009], ["Te", "4e", 0, 0, 0.3001]], "relaxed_in": "r²SCAN+rVV10", "starting_structure": "a calculated one from the Alexandria database"}, "ground_state": {"method": "r²SCAN+rVV10", "program": "our DFT code", "energy_above_hull_meV_per_atom": 12, "magnetic_order": "ferromagnetic"}, "notes_on_the_results": {"notes": ["The remaining notes are on the crystal's structure and ground state.", "Spin–orbit coupling takes the ground state's density of states at the Fermi level from 0.17 to 0.58 per eV per atom. So large a change may come from a sharp peak, and is then unreliable."]}, "run_times": {"this_property": ["Our DFT code, r²SCAN+rVV10 single point with Bader charges (10 atoms, 288 k-points, spin-polarised): 85 s on 16 vCPUs (Intel Xeon)."]}}